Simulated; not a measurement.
{"formula": "PtAlO4", "space_group": "I4_1md", "property": "phonon spectrum", "method": {"name": "harmonic phonons by finite displacements in r²SCAN", "program": "The DFT code for the forces and phonopy 4.13 for the interpolation, with our own scripts for the force constants and sums", "known_error": "In our tests on crystals that r²SCAN makes magnetic metals, the highest optical frequency at Γ, without any longitudinal shift, was typically 4% from the measured one and at worst 19% (12 crystals), but it gave a stable ferromagnet (hcp Co) a large imaginary mode in two programs."}, "notes": ["The force constants are from frozen waves at 4 distinct wavevectors, on a superlattice that is at least 10 Å across.", "The electrons are smeared by 0.15 eV, which weakens any anomaly that comes from the Fermi surface.", "The sums over the modes are given whether or not the crystal survives to each temperature, and leave out anharmonicity, thermal expansion, the electrons' part and the spins' part.", "The k-points can move a metal's low modes far: in our tests a denser mesh raised one by half in one metal, and made a large imaginary one real in another.", "The spectrum is that of this magnetic state, and weak moments that the real metal lacks could hide an instability.", "An instability that the Fermi surface causes between the calculated wavevectors could be missed, as could a weak one to a uniform strain.", "The Debye temperature is that of a Debye spectrum with the same mean frequency, and can lie far from the usual one, which rests on the sound waves.", "The dispersion's lines are in the reciprocal axes of the conventional cell, and run from Γ up to the wave that doubles the primitive cell. A point with * is interpolated, which is least sure for the lowest branches, and can make a real mode imaginary.", "Wavevectors q are in the reciprocal axes of the conventional cell.", "The values leave out spin–orbit coupling.", "The remaining notes are on the crystal's structure and ground state.", "Without a U, r²SCAN can turn an insulating oxide or halide with moments into a metal.", "r²SCAN can give a metal moments that are too large, or that the real one lacks, and can choose the wrong order."], "caution": "Some of these results are doubtful; see the notes after them.", "structure": {"cell": {"a": 6.286, "c": 5.988}, "sites": [["Pt", "4a", 0, 0, 0], ["Al", "4a", 0, 0, 0.4851], ["O", "8b", 0, 0.3013, 0.5044], ["O", "8b", 0, 0.3084, 0.9866]], "relaxed_in": "r²SCAN", "starting_structure": "a calculated one from the Open Quantum Materials Database"}, "values": {"has_imaginary_modes": false, "highest_frequency_cm-1": 783, "optical_frequencies_at_gamma_cm-1": [149, 186, 186, 203, 235, 235, 330, 334, 345, 345, 377, 377, 391, 391, 404, 420, 440, 524, 524, 575, 592, 613, 613, 613, 648, 648, 650, 698, 698, 701, 748, 769, 779], "frequencies_at_zone_boundary_cm-1": {"q = (1/2, 0, 1/2)": [110, 133, 161, 177, 197, 202, 237, 246, 273, 312, 320, 325, 345, 360, 362, 382, 397, 400, 416, 420, 543, 566, 573, 587, 597, 611, 619, 623, 658, 678, 681, 700, 708, 734, 772, 782], "q = (0, 0, 1)": [115, 115, 153, 153, 199, 199, 275, 275, 298, 298, 324, 324, 344, 344, 356, 356, 420, 420, 433, 433, 518, 518, 585, 585, 601, 601, 643, 643, 648, 648, 694, 694, 715, 715, 775, 775], "q = (1/2, 1/2, 0)": [132, 132, 163, 163, 185, 185, 251, 251, 298, 298, 315, 315, 335, 335, 368, 368, 412, 412, 446, 446, 546, 546, 552, 552, 606, 606, 637, 637, 663, 663, 706, 706, 727, 727, 778, 778]}, "dispersion_cm-1": {"(ζ, 0, 0)": {"ζ = 0": [0, 0, 0, 149, 186, 186, 203, 235, 235, 330, 334, 345, 345, 377, 377, 391, 391, 404, 420, 440, 524, 524, 575, 592, 613, 613, 613, 648, 648, 650, 698, 698, 701, 748, 769, 779], "ζ = 1/2*": [71, 99, 160, 178, 188, 191, 234, 251, 276, 308, 312, 335, 336, 354, 366, 376, 401, 424, 428, 446, 521, 546, 558, 584, 606, 607, 620, 642, 645, 675, 699, 702, 713, 735, 771, 781], "ζ = 1": [115, 115, 153, 153, 199, 199, 275, 275, 298, 298, 324, 324, 344, 344, 356, 356, 420, 420, 433, 433, 518, 518, 585, 585, 601, 601, 643, 643, 648, 648, 694, 694, 715, 715, 775, 775]}, "(ζ, ζ, 0)": {"ζ = 0": [0, 0, 0, 149, 186, 186, 203, 235, 235, 330, 334, 345, 345, 377, 377, 391, 391, 404, 420, 440, 524, 524, 575, 592, 613, 613, 613, 648, 648, 650, 698, 698, 701, 748, 769, 779], "ζ = 1/4*": [72, 93, 111, 175, 183, 198, 209, 239, 258, 317, 318, 351, 356, 360, 362, 368, 395, 422, 426, 445, 531, 533, 570, 582, 595, 618, 626, 635, 654, 662, 701, 702, 714, 741, 769, 782], "ζ = 1/2": [132, 132, 163, 163, 185, 185, 251, 251, 298, 298, 315, 315, 335, 335, 368, 368, 412, 412, 446, 446, 546, 546, 552, 552, 606, 606, 637, 637, 663, 663, 706, 706, 727, 727, 778, 778]}, "(0, 0, ζ)": {"ζ = 0": [0, 0, 0, 149, 186, 186, 203, 235, 235, 330, 334, 345, 345, 377, 377, 391, 391, 404, 420, 440, 524, 524, 575, 592, 613, 613, 613, 648, 648, 650, 698, 698, 701, 748, 769, 779], "ζ = 1/2*": [108, 108, 172, 173, 173, 221, 238, 244, 244, 313, 318, 338, 338, 372, 372, 374, 405, 405, 411, 413, 543, 543, 589, 589, 591, 593, 639, 644, 654, 654, 683, 683, 703, 736, 775, 777], "ζ = 1": [115, 115, 153, 153, 199, 199, 275, 275, 298, 298, 324, 324, 344, 344, 356, 356, 420, 420, 433, 433, 518, 518, 585, 585, 601, 601, 643, 643, 648, 648, 694, 694, 715, 715, 775, 775]}}, "density_of_states": {"bin_width_cm-1": 40, "percent_of_modes": [0, 1, 2, 4, 8, 4, 5, 5, 10, 7, 9, 1, 0, 5, 7, 9, 6, 8, 3, 6]}, "mean_frequency_cm-1": 449, "mean_frequency_by_element_cm-1": {"Pt": 217, "Al": 384, "O": 524}, "debye_temperature_of_the_mean_frequency_K": 862, "widest_gap_cm-1": 70, "branch_groups": [{"branches": 20, "range_cm-1": [0, 448], "kinetic_energy_percent": {"O": 46, "Pt": 28, "Al": 26}}, {"branches": 14, "range_cm-1": [518, 748], "kinetic_energy_percent": {"O": 92}}, {"branches": 2, "range_cm-1": [769, 783], "kinetic_energy_percent": {"O": 98}}], "zero_point_energy_meV_per_atom": 83.6, "vibrational_free_energy_meV_per_atom": {"50 K": 84, "100 K": 83, "200 K": 78, "298 K": 67, "600 K": 0, "1000 K": -141}, "vibrational_entropy_J_per_K_mol_atoms": {"50 K": 0.4, "100 K": 2.3, "200 K": 8.0, "298 K": 13.8, "600 K": 27.7, "1000 K": 39.6}, "isochoric_heat_capacity_J_per_K_mol_atoms": {"50 K": 1.2, "100 K": 4.8, "200 K": 12.1, "298 K": 16.9, "600 K": 22.3, "1000 K": 23.9}, "isochoric_specific_heat_at_298_K_J_per_g_K": 0.354, "mean_on_site_force_constant_N_per_m": {"Pt": 774, "Al": 258, "O": 289}, "rms_displacement_along_one_axis_at_298_K_Å": {"Pt": 0.043, "Al": 0.059, "O": 0.064}, "rms_displacement_along_one_axis_at_0_K_Å": {"Pt": 0.023, "Al": 0.043, "O": 0.049}, "rms_displacement_by_axis_at_298_K_Å": {"Pt": {"c": 0.041, "perpendicular to c": 0.044}, "Al": {"c": 0.053, "perpendicular to c": 0.061}, "O": {"c": 0.057, "perpendicular to c": 0.068}}}, "ground_state": {"method": "r²SCAN", "program": "dft", "energy_above_hull_meV_per_atom": 13, "magnetic_order": "ferromagnetic"}, "notes_on_the_results": {"notes": ["The zone's boundary is listed only where a wave doubles the cell. The softest mode there has 85% of its kinetic energy on Pt and 13% on O, and moves the atoms mostly perpendicular to c. Pt moves furthest.", "It's calculated as a metal, without LO–TO splitting, so if the real crystal has a gap, the top of each band of modes may be too low.", "The forces are those of its calculated ferromagnetic order at 0 K.", "The remaining notes are on the crystal's structure and ground state.", "Spin–orbit coupling takes the ground state's density of states at the Fermi level from 0.13 to 0.17 per eV per atom."]}, "run_times": {"this_property": ["r²SCAN single point (12 atoms, 8×8×8 k-mesh, spin-polarised): 34 s on 4 vCPUs (AMD EPYC).", "r²SCAN single point, 49 runs (spin-polarised): from 22 s (12 atoms, 8×8×8 k-mesh) to 65 s (24 atoms, 256 k-points) on 16 vCPUs (AMD EPYC), summing to 36 min.", "phonopy, phonon spectrum and thermal properties from given force constants (12 atoms): 2 s on 4 vCPUs (AMD EPYC).", "phonopy, phonon density of states from given force constants (12 atoms): 2 s on 4 vCPUs (AMD EPYC).", "phonopy, phonon dispersion from given force constants (12 atoms): 2 s on 4 vCPUs (AMD EPYC).", "Together these used 9.5 vCPU-hours."]}}